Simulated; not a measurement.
{"formula": "LuPtSn", "space_group": "P-62m", "property": "Mössbauer parameters", "of": {"nucleus": "119Sn"}, "method": {"name": "r²SCAN", "program": "dft", "known_error": "In our tests its isomer shifts missed 27 measured ones by 0.12 mm/s on average, and its splittings were typically a quarter off, and too large for tin(II)."}, "notes": ["The parameters are for atoms at rest. Velocities are for the γ ray of 23.87 keV. The splitting has the sign of eQVzz, for the excited level's tabulated quadrupole moment Q of −132 mb (Stone, IAEA, INDC(NDS)-0833, 2021).", "The isomer shift is against CaSnO₃ or SnO₂, from the density at the nucleus by a straight line that is fitted to the measured shifts of 27 sites. How well it ranks similar crystals hasn't been tested.", "Spin–orbit coupling is left out, which can move the gradients at and beside Lu, Pt and Sn. In our tests it moved some heavy elements' by next to nothing, and Bi's in Bi₂Se₃ by over half."], "caution": "The crystal's structure or ground state is in some doubt; see the notes after the results.", "structure": {"cell": {"a": 7.409, "c": 3.938}, "sites": [["Lu", "3f", 0.4028, 0, 0], ["Pt", "1a", 0, 0, 0], ["Pt", "2d", "1/3", "2/3", 0.5], ["Sn", "3g", 0.7383, 0, 0.5]], "relaxed_in": "r²SCAN", "starting_structure": "a calculated one from the Materials Project"}, "values": {"sites": {"Sn": {"isomer_shift_mm_per_s": 1.57, "quadrupole_splitting_mm_per_s": -0.64, "Vzz_1e21_V_per_m2": 7.04, "asymmetry": 0.75, "Vzz_axis": "at right angles to c"}}}, "ground_state": {"method": "r²SCAN", "program": "dft", "energy_above_hull_meV_per_atom": 0, "magnetic_order": "none"}, "notes_on_the_results": {"notes": ["By Löwdin's projections, Sn's valence shell holds 1.31 s and 2.98 p electrons, of which the p orbital along the axis of Vzz holds 0.91 electrons, and the two across it 1.03 each on average. These counts move charge from anions to cations, so they compare only between sites with like neighbours, and to about 0.03 electron. In our tests an imbalance of under 0.2 electron followed the gradient poorly. In a few test crystals an s electron was worth about +3.6 mm/s of shift, and a p electron −0.4.", "The remaining notes are on the crystal's structure and ground state.", "Learned potentials relaxed some other structures of this formula and put them higher, and DFT didn't calculate them, so one may still be lower."]}, "run_times": {"this_property": ["r²SCAN single point with electric field gradients (9 atoms, 2,541 k-points): 34 s on 16 vCPUs (AMD EPYC).", "r²SCAN single point with electric field gradients (9 atoms, 1,296 k-points): 56 s on 4 vCPUs (AMD EPYC).", "r²SCAN single point (9 atoms, 637 k-points): 45 s on 4 vCPUs (AMD EPYC).", "Together these used 16 vCPU-minutes."]}}